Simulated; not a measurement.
{"formula": "KYMnSe3", "space_group": "Cmcm", "property": "electric field gradients and quadrupole couplings", "method": {"name": "r²SCAN+rVV10", "program": "dft", "known_error": "In our tests on 74 crystals, none a known magnet or with a U, 83 quadrupole couplings lay typically 10% from the measured ones, but small ones can be far off, and in four salts with nearly degenerate d orbitals Fe's Mössbauer splittings were mostly 1.6 to 3 times too large."}, "notes": ["The gradients are for atoms at rest. Vzz is the tensor's principal value of largest size. A coupling is the size of eQVzz/h, for the isotope's tabulated quadrupole moment Q (Stone, IAEA, INDC(NDS)-0833, 2021). A site's number counts its element's sites in the structure's order.", "The gradients are those of the magnetic state, whose order, uneven filling of the orbitals or slight distortion can give a site a gradient or an asymmetry that the structure's symmetry forbids. Where it makes a site's atoms differ, the largest is given. An NQR line leaves out the hyperfine field of that order, which would split it.", "The remaining notes are on the crystal's structure and ground state.", "Without a U, the gap in r²SCAN+rVV10 of a compound with moments on an open d shell can be several times too narrow.", "r²SCAN+rVV10 can choose the wrong magnetic order, or give one to a crystal that really has none."], "caution": "Some of these results are doubtful; see the notes after them.", "values": {"sites": {"K": {"Vzz_1e21_V_per_m2": -0.112, "asymmetry": 0.84, "isotope": "39K", "quadrupole_coupling_size_MHz": 0.163, "highest_NQR_line_MHz": 0.091}, "Y": {"Vzz_1e21_V_per_m2": 4.03, "asymmetry": 0.32}, "Mn": {"Vzz_1e21_V_per_m2": -3.05, "asymmetry": 0.06, "Vzz_axis": "along c", "isotope": "55Mn", "quadrupole_coupling_size_MHz": 24.4, "highest_NQR_line_MHz": 7.3}, "Se1": {"Vzz_1e21_V_per_m2": 4.12, "asymmetry": 0.01}, "Se2": {"Vzz_1e21_V_per_m2": 6.07, "asymmetry": 0.07}}}, "structure": {"cell": {"a": 4.143, "b": 14.411, "c": 10.968}, "sites": [["K", "4c", 0, 0.2551, 0.25], ["Y", "4a", 0, 0, 0], ["Mn", "4c", 0, 0.5372, 0.25], ["Se", "4c", 0, 0.9344, 0.25], ["Se", "8f", 0, 0.3701, 0.5604]], "relaxed_in": "r²SCAN+rVV10", "starting_structure": "a calculated one from the Alexandria database"}, "ground_state": {"method": "r²SCAN+rVV10", "program": "dft", "energy_above_hull_meV_per_atom": 24, "magnetic_order": "antiferromagnetic"}, "notes_on_the_results": {"notes": ["By Löwdin's projections, Mn's d orbitals hold 5.42 electrons, and dxy + dx²−y² − (dxz + dyz)/2 − dz² is −0.03, with z along the axis of Vzz. These counts move charge from anions to cations, so they compare only between sites with like neighbours, and to about 0.03 electron. A positive imbalance makes Vzz more positive, but uneven p orbitals, which aren't counted, often outweigh it.", "Where the asymmetry is near 1, Vzz's sign and axis say little."]}, "run_times": {"this_property": ["r²SCAN+rVV10 single point with electric field gradients (24 atoms, 60 k-points, spin-polarised): 42 s on 16 vCPUs (AMD EPYC).", "r²SCAN+rVV10 single point (24 atoms, 60 k-points, spin-polarised): 2.4 min on 16 vCPUs (Intel Xeon).", "Together these used 49 vCPU-minutes."]}}